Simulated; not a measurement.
{"formula": "ZnIn2Ga8", "space_group": "P4/mmm", "property": "optical response and colour of a metal", "method": {"name": "r²SCAN", "program": "dft", "known_error": "In our tests on 21 metals, its reflectance near 633 nm missed the measured one by 4 percentage points in the median, but by 19 to 28 in copper, TiN and AuAl₂, and in an earlier test by 38 in VN."}, "notes": ["The spectrum is that of independent particles, without local fields or spin–orbit coupling. The free electrons' damping isn't calculated, but taken as 0.1 eV. The transitions between bands are smeared by 0.1 eV, and their lifetimes, which would smooth peaks and dips, are left out.", "A reflectance is a flat surface's at normal incidence, and the colour is that of its mirror reflection in daylight. They and ε are means over polarisations. The film is free-standing and has that mean ε, and the sunlight is AM1.5G. The sphere is far smaller than the wavelength, and a value for a range is a mean over photon energy.", "The lowest plasmon is taken as the first energy at which ε₁ rises through zero with an ε₂ under 2, or under 5 if that zero is sharp. The strongest peak of energy loss can lie far higher. Over 8 eV ε₁ often grazes zero, so the plasmon can be many eV wide, and another zero could have counted. Its energy hasn't been tested against measurement."], "caution": "The crystal's structure or ground state is in some doubt; see the notes after the results.", "values": {"unscreened_plasma_energy_of_free_electrons_eV": 7.85, "least_unscreened_plasma_energy_over_polarisations_eV": 6.1, "polarisation_of_plasmon_and_onset": "across c", "lowest_plasmon_eV": 12.85, "interband_onset_eV": null, "reflectance_percent": {"450 nm": 86, "550 nm": 84, "633 nm": 86, "650 nm": 86}, "permittivity_at_633_nm": {"ε1": -38, "ε2": 23}, "interband_ε2": {"0.5 eV": 205, "0.75 eV": 163, "1 eV": 85, "1.25 eV": 57, "1.5 eV": 40, "2 eV": 21, "3 eV": 7.5, "5 eV": 1.9}, "plasmonic_quality_−ε1/ε2_at_633_nm": 1.7, "colour_CIELAB": {"L*": 94, "a*": 1, "b*": -1, "C*": 2}, "sunlight_absorbed_by_an_opaque_piece_percent": 13, "daylight_through_a_10_nm_film_percent": 11, "width_of_hyperbolic_range_eV": 0.0, "absorption_of_a_small_sphere_in_water_um2_per_um3": {"400 to 700 nm": 4.5, "700 to 1350 nm": 1.1}, "mean_interband_ε2_from_800_to_2500_nm": 104}, "structure": {"cell": {"a": 3.941, "c": 14.119}, "sites": [["Zn", "1a", 0, 0, 0], ["In", "2g", 0, 0, 0.3337], ["Ga", "2e", 0, 0.5, 0.5], ["Ga", "2h", 0.5, 0.5, 0.2559], ["Ga", "4i", 0, 0.5, 0.1211]], "relaxed_in": "r²SCAN", "starting_structure": "a calculated one from the Alexandria database"}, "ground_state": {"method": "r²SCAN", "program": "dft", "energy_above_hull_meV_per_atom": 103, "magnetic_order": "none"}, "notes_on_the_results": {"notes": ["The free electrons' plasma energy is 7.85 eV (8.6 across c and 6.1 along c). The plasmon is given for light polarised across c, where the crystal conducts best. With the transitions between bands, the lowest plasmon lies at 12.85 eV, where that polarisation's ε₁ rises through zero and ε₂, with the free electrons' part, is 0.15.", "For light polarised across c, the ε₂ of the transitions between bands is already over 1 at 0.3 eV, the lowest energy that is looked at, so no onset is given. A clear window, in which it stays under 1 just above the plasmon, is looked for only where the plasmon lies under 5 eV.", "The absorption of a small sphere of it in water has no strong, clear peak between 0.5 and 5 eV, but rises to 60 μm² per μm³ by 5 eV. The sphere's plasmon needs ε₁ near −3.5 and a small ε₂.", "The remaining notes are on the crystal's structure and ground state.", "The crystal's relaxation moved far from the starting structure."]}, "run_times": {"this_property": ["r²SCAN single point with independent-particle optics (11 atoms, 256 k-points, 128-point k-mesh for the optics, 141 bands, k·p interpolation between the k-points): 1.8 min on 4 vCPUs (AMD EPYC)."]}}